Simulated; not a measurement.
{"formula": "AgCu2F5", "space_group": "Cmcm", "property": "band gap", "method": {"name": "HSE06, without phonons or spin–orbit coupling", "program": "dft", "known_error": "In our tests on 44 magnetic insulators of 3d metals, HSE06 missed the measured gap, mostly an edge of absorption, by 0.7 eV on average, and was usually too wide."}, "notes": ["Whether the gap is direct is judged in the zone of the magnetic cell, which is twice as large as the crystal's primitive cell and folds its bands.", "Excitations within a partly filled d shell can absorb light far below this gap.", "The remaining notes are on the crystal's structure and ground state.", "r²SCAN can choose the wrong magnetic order, or give one to a crystal that really has none."], "caution": "The crystal's structure or ground state is in some doubt; see the notes after the results.", "values": {"band_gap_eV": 3.14, "gap_type": "direct", "least_direct_gap_eV": 3.14, "sizes_of_the_largest_moments_within_atomic_spheres_μB": {"Cu": 0.81}}, "structure": {"cell": {"a": 3.806, "b": 10.816, "c": 9.932}, "sites": [["Ag", "4c", 0.5, 0.0788, 0.25], ["Cu", "8f", 0, 0.1365, 0.567], ["F", "4c", 0, 0.8124, 0.25], ["F", "8f", 0, 0.0717, 0.1093], ["F", "8f", 0, 0.3449, 0.0559]], "relaxed_in": "r²SCAN", "starting_structure": "a calculated one from the Alexandria database"}, "ground_state": {"method": "r²SCAN", "program": "dft", "energy_above_hull_meV_per_atom": 38, "band_gap_eV": 0.76, "magnetic_order": "antiferromagnetic"}, "notes_on_the_results": {"notes": ["The remaining notes are on the crystal's structure and ground state.", "The crystal's relaxation moved far from the starting structure."]}, "run_times": {"this_property": ["HSE06 single point with band energies (32 atoms, 24 k-points, bands at 6 k-points, spin-polarised): 88 s on 32 vCPUs (AMD EPYC)."]}}